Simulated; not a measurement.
{"material": "amorphous SiO₂/largely crystalline HfO₂ with an oxide layer of 50% Ce and 50% Sc", "family": "dipole layers between amorphous silica and largely crystalline hafnia", "design": {"dopant": "Sc", "codopant": "Ce", "share": 50}, "added_cations_1e14_per_cm2": {"Ce": 3.63, "Sc": 3.63}, "method": "Learned potentials made this structure. NEP89 quenched the two films, and PET-MAD relaxed them, and then, with every mass set to 25 u, melted the middle of the stack at 5000 K, held it at 3200 K for 4.5 ps, cooled it to 1400 K in 9 ps and then to 100 K, and relaxed it. r²SCAN at 500 eV (PAW, Γ point, dipole correction) then relaxed it for up to 12 steps, towards 0.12 eV/Å. Atoms tagged 0 stayed where the potentials put them, and those tagged 2 moved as one body. The undoped stacks' and crystalline oxides' values were calculated beforehand in the DFT code, with the same PAW files. A threshold shift is the vacuum step of a blank, which is the same stack with a layer of HfO₂, less this stack's.", "check_against_measurements": "This method missed its check: for six elements, differences between mean shifts were 0.32 V off, where 0.25 was allowed and predicting no change gives 0.44. That supports a large change's direction, and not its size. The other quantities are unchecked. No measured shift was compared for Ce. Measured with Sc alone, in other stacks: −0.05 V for a whole film of its oxide, with fixed charge taken out (Adachi et al., ECS Transactions 11(4), 157, 2007).", "limits": "There is no silicon channel, gate metal or fixed charge, and the layer was put at the interface by hand. The potentials have no explicit long-range electrostatics. PET-MAD's energies favour large dipoles more than r²SCAN's do, so it probably exaggerates differences between layers. The slab's free faces can set its gap. The melt's height is fixed by an assumed volume for each oxide, which the added thickness mostly repeats.", "note": "This is one small glass. Its step scatters from glass to glass by 0.6 to 1.2 V, depending on the layer, so only the mean of many is a prediction. A state's shares are as the DFT code divides it among the atoms, and another division would give other shares.", "zero_of_the_shifts": "The blank only adds HfO₂ to HfO₂, which should shift nothing, yet its vacuum step lies 0.26 ± 0.05 V from that of the stack with no layer, for an unknown cause. So the zero of these shifts is unsure by about that much, and those from the blank were mostly more negative than the measured ones.", "threshold_shift_of_all_cells_V": {"mean": -0.417, "standard_error": 0.062, "cells": 126, "mean_from_the_stack_with_no_layer": -0.152}, "r2SCAN": {"vacuum_step_hafnia_less_silica_eV": -1.116, "slab_gap_eV": 1.549, "highest_filled_state_shares": {"Si": 0.0, "O": 0.94, "Hf": 0.04, "Sc": 0.01, "Ce": 0.01}, "lowest_empty_state_shares": {"Si": 0.0, "O": 0.04, "Hf": 0.0, "Sc": 0.0, "Ce": 0.96}, "threshold_shift_V": -0.801, "largest_force_left_eV_per_angstrom": 0.119, "dopants": {"Ce": {"effective_coordination_number": 5.31, "oxygen_bond_angstrom": 2.258, "share_of_its_oxygens_on_Si": 0.4, "share_of_its_oxygens_on_Hf": 0.65}, "Sc": {"effective_coordination_number": 4.42, "oxygen_bond_angstrom": 2.032, "share_of_its_oxygens_on_Si": 0.56, "share_of_its_oxygens_on_Hf": 0.5}}, "Si_O_Si_bridges": 39, "oxygens_on_one_Si": 18, "O_O_bonds": 0}, "structure_from_the_learned_potentials": {"cell_angstrom": [10.5, 10.5, 29.0], "elements": "Si Si O O Si O Si O O O O O Si O O O Si O O O O Si O O Si O O O O O Si O O O O O O Si O O Si O O O Si O O O O O O Si O Si O O O Si O Si Si O Si Si Si Si Si O Si O Si O O O O Hf O Hf O O Hf O O Hf Hf Hf O Hf Hf O Hf O O O O O O O O Hf Hf O O O Hf Hf O Hf O O O O O Hf O O Hf Hf O O O Hf O O O O O Hf O O O Hf Hf O O O O Hf Hf Hf O O O O Sc O O O O Ce O O O Ce O O O Sc Ce O Ce O O Sc O Sc", "tags": "1110110010101001010011110011100110001110111001110010000001111010000001102221222211111211211112222121222122122211211222111121112111222122112121211111111111111111111111", "positions_angstrom": [[9.614, 8.751, 10.974], [8.552, 4.282, 12.722], [9.61, 7.477, 9.981], [8.092, 8.083, 7.691], [0.145, 2.539, 8.976], [8.372, 9.578, 10.347], [3.524, 4.917, 7.716], [3.116, 3.634, 6.772], [5.55, 3.575, 14.337], [4.098, 6.416, 5.224], [3.701, 7.46, 10.87], [0.769, 2.7, 5.795], [0.253, 8.322, 13.689], [2.774, 8.664, 6.194], [2.64, 6.227, 7.357], [7.373, 1.34, 9.814], [5.498, 5.743, 5.856], [0.246, 3.501, 10.265], [1.29, 6.825, 5.268], [4.812, 10.078, 5.788], [5.466, 10.049, 10.163], [5.073, 6.809, 11.494], [9.514, 8.482, 12.571], [2.812, 0.398, 10.471], [6.309, 0.128, 5.982], [5.06, 5.32, 7.363], [6.922, 10.34, 12.228], [2.937, 5.234, 14.941], [3.373, 4.519, 9.24], [6.863, 2.955, 7.426], [2.055, 2.389, 6.751], [4.923, 1.813, 9.087], [9.497, 9.671, 17.959], [10.346, 6.828, 7.61], [1.585, 2.335, 8.31], [8.13, 5.674, 8.704], [2.205, 3.75, 12.222], [1.113, 0.512, 10.627], [6.406, 4.043, 9.873], [6.619, 6.899, 5.8], [0.774, 3.175, 11.809], [0.02, 0.991, 9.509], [8.321, 5.127, 11.353], [3.594, 10.123, 8.223], [2.75, 7.057, 5.963], [6.342, 6.638, 10.48], [5.332, 7.896, 12.693], [0.645, 9.467, 10.879], [6.418, 1.572, 5.223], [9.166, 7.465, 5.369], [0.902, 1.524, 11.861], [3.431, 10.082, 6.617], [10.021, 4.987, 5.858], [7.791, 7.989, 6.083], [2.642, 0.963, 6.253], [6.151, 4.342, 5.249], [6.517, 0.387, 7.568], [2.906, 6.459, 16.034], [4.785, 3.789, 16.91], [4.202, 0.356, 9.509], [6.088, 2.517, 13.192], [9.66, 3.036, 7.778], [7.302, 5.343, 10.096], [9.029, 7.041, 8.53], [10.364, 6.546, 5.999], [6.956, 3.012, 5.792], [6.589, 1.735, 8.453], [8.534, 3.008, 5.396], [9.867, 3.431, 6.204], [10.077, 3.687, 12.781], [7.03, 10.441, 10.65], [7.341, 9.453, 5.53], [5.884, 7.44, 23.771], [8.276, 9.189, 21.763], [3.076, 0.439, 23.718], [5.591, 4.274, 18.674], [5.554, 2.19, 21.96], [9.693, 0.436, 22.249], [5.883, 0.44, 23.771], [3.026, 9.191, 21.761], [0.129, 0.778, 18.273], [4.684, 5.294, 12.008], [8.621, 4.844, 17.026], [7.825, 2.036, 19.681], [1.926, 5.642, 19.234], [7.027, 9.189, 23.348], [7.674, 2.287, 15.831], [3.032, 2.066, 19.676], [4.442, 7.44, 22.244], [9.067, 7.473, 20.104], [5.752, 2.186, 15.964], [3.503, 1.488, 17.809], [0.636, 2.176, 16.678], [5.554, 5.689, 21.959], [3.026, 2.191, 21.762], [0.634, 0.436, 23.774], [3.026, 5.693, 21.762], [4.211, 0.349, 20.113], [8.324, 3.94, 23.723], [8.69, 5.74, 18.957], [1.779, 5.687, 23.349], [5.883, 3.941, 23.772], [0.304, 9.188, 21.961], [1.304, 10.026, 17.107], [7.028, 5.689, 23.349], [1.779, 2.187, 23.349], [6.587, 6.095, 18.372], [7.028, 2.188, 23.349], [0.634, 3.938, 23.777], [3.074, 3.939, 23.717], [4.208, 7.817, 20.135], [1.927, 5.701, 17.191], [8.275, 2.191, 21.764], [5.415, 0.132, 18.41], [1.525, 7.691, 19.028], [3.075, 7.44, 23.72], [9.691, 7.437, 22.249], [4.442, 3.94, 22.245], [1.606, 0.513, 19.659], [10.488, 5.089, 19.417], [3.87, 9.214, 18.003], [5.026, 7.367, 18.306], [0.303, 5.687, 21.962], [4.013, 5.629, 18.877], [6.219, 2.115, 18.246], [6.53, 8.83, 18.433], [0.303, 2.188, 21.964], [6.029, 9.536, 13.818], [7.491, 4.04, 19.627], [4.494, 3.467, 20.137], [0.635, 7.437, 23.774], [1.78, 9.186, 23.348], [9.691, 3.937, 22.25], [9.162, 7.179, 17.504], [8.324, 7.44, 23.723], [8.325, 0.438, 23.721], [9.167, 2.221, 18.264], [8.28, 9.226, 19.523], [4.443, 0.441, 22.246], [2.72, 9.179, 19.682], [5.554, 9.19, 21.958], [9.419, 0.492, 20.121], [8.275, 5.692, 21.764], [10.062, 7.85, 15.086], [3.743, 4.144, 13.417], [6.894, 0.278, 19.858], [4.873, 2.554, 12.119], [2.146, 7.874, 15.836], [1.241, 9.629, 13.831], [8.111, 6.652, 15.647], [3.363, 2.064, 15.174], [7.544, 2.989, 12.673], [6.038, 1.155, 14.091], [2.547, 3.321, 16.61], [5.342, 0.2, 16.355], [7.052, 8.336, 15.001], [4.01, 9.662, 14.016], [4.611, 3.701, 10.467], [2.99, 10.276, 15.839], [4.412, 6.86, 16.47], [2.827, 8.661, 12.363], [1.326, 7.313, 12.946], [2.035, 3.578, 18.881], [9.241, 3.105, 16.446], [8.368, 5.195, 14.052], [0.38, 8.176, 17.038]]}, "structure_after_r2SCAN": {"cell_angstrom": [10.5, 10.5, 29.0], "elements": "Si Si O O Si O Si O O O O O Si O O O Si O O O O Si O O Si O O O O O Si O O O O O O Si O O Si O O O Si O O O O O O Si O Si O O O Si O Si Si O Si Si Si Si Si O Si O Si O O O O Hf O Hf O O Hf O O Hf Hf Hf O Hf Hf O Hf O O O O O O O O Hf Hf O O O Hf Hf O Hf O O O O O Hf O O Hf Hf O O O Hf O O O O O Hf O O O Hf Hf O O O O Hf Hf Hf O O O O Sc O O O O Ce O O O Ce O O O Sc Ce O Ce O O Sc O Sc", "tags": "1110110010101001010011110011100110001110111001110010000001111010000001102221222211111211211112222121222122122211211222111121112111222122112121211111111111111111111111", "positions_angstrom": [[9.554, 8.759, 10.954], [8.392, 4.15, 12.73], [9.592, 7.477, 9.982], [8.092, 8.083, 7.691], [0.13, 2.505, 8.953], [8.326, 9.59, 10.323], [3.524, 4.917, 7.716], [3.116, 3.634, 6.772], [5.27, 3.595, 14.255], [4.098, 6.416, 5.224], [3.676, 7.531, 10.741], [0.769, 2.7, 5.795], [0.095, 8.29, 13.677], [2.774, 8.664, 6.194], [2.64, 6.227, 7.357], [7.349, 1.353, 9.829], [5.498, 5.743, 5.856], [0.143, 3.458, 10.244], [1.29, 6.825, 5.268], [4.812, 10.078, 5.788], [5.438, 10.069, 10.188], [5.023, 6.844, 11.383], [9.401, 8.476, 12.533], [2.78, 0.37, 10.445], [6.309, 0.128, 5.982], [5.06, 5.32, 7.363], [6.899, 10.355, 12.252], [2.65, 5.296, 14.802], [3.33, 4.538, 9.237], [6.863, 2.955, 7.426], [2.055, 2.389, 6.751], [4.908, 1.812, 9.059], [9.082, 9.668, 17.844], [10.346, 6.828, 7.61], [1.585, 2.335, 8.31], [8.13, 5.674, 8.704], [1.978, 3.82, 12.232], [1.094, 0.486, 10.587], [6.425, 4.024, 9.842], [6.619, 6.899, 5.8], [0.628, 3.12, 11.784], [0.013, 0.946, 9.457], [8.218, 5.118, 11.428], [3.594, 10.123, 8.223], [2.75, 7.057, 5.963], [6.316, 6.637, 10.414], [5.28, 7.898, 12.604], [0.6, 9.454, 10.883], [6.418, 1.572, 5.223], [9.166, 7.465, 5.369], [0.877, 1.488, 11.824], [3.431, 10.082, 6.617], [10.021, 4.987, 5.858], [7.791, 7.989, 6.083], [2.642, 0.963, 6.253], [6.151, 4.342, 5.249], [6.517, 0.387, 7.568], [2.568, 6.478, 15.931], [4.363, 3.842, 16.787], [4.185, 0.363, 9.508], [5.822, 2.512, 13.141], [9.66, 3.036, 7.778], [7.292, 5.337, 10.087], [9.029, 7.041, 8.53], [10.364, 6.546, 5.999], [6.956, 3.012, 5.792], [6.589, 1.735, 8.453], [8.534, 3.008, 5.396], [9.867, 3.431, 6.204], [9.874, 3.468, 12.745], [7.001, 10.461, 10.672], [7.341, 9.453, 5.53], [5.366, 7.492, 23.644], [7.758, 9.24, 21.637], [2.558, 0.491, 23.591], [5.153, 4.312, 18.567], [5.037, 2.241, 21.833], [9.175, 0.488, 22.122], [5.365, 0.492, 23.644], [2.508, 9.242, 21.634], [-0.321, 0.811, 18.096], [4.583, 5.345, 11.895], [8.111, 4.849, 16.974], [7.408, 2.08, 19.519], [1.507, 5.665, 19.088], [6.509, 9.24, 23.221], [7.256, 2.262, 15.728], [2.561, 2.116, 19.544], [3.924, 7.491, 22.117], [8.601, 7.53, 19.975], [5.322, 2.19, 15.896], [3.119, 1.541, 17.7], [0.223, 2.237, 16.491], [5.037, 5.74, 21.832], [2.508, 2.242, 21.635], [0.116, 0.488, 23.647], [2.508, 5.744, 21.635], [3.727, 0.387, 19.995], [7.806, 3.992, 23.596], [8.253, 5.766, 18.902], [1.261, 5.738, 23.222], [5.365, 3.992, 23.646], [-0.214, 9.24, 21.834], [0.915, 10.072, 16.973], [6.51, 5.74, 23.222], [1.261, 2.239, 23.222], [6.162, 6.137, 18.323], [6.51, 2.24, 23.222], [0.116, 3.989, 23.65], [2.556, 3.991, 23.59], [3.714, 7.857, 20.021], [1.561, 5.709, 17.041], [7.758, 2.242, 21.638], [4.973, 0.176, 18.328], [1.09, 7.719, 18.87], [2.558, 7.492, 23.593], [9.173, 7.489, 22.122], [3.924, 3.992, 22.118], [1.138, 0.567, 19.499], [10.058, 5.108, 19.324], [3.442, 9.249, 17.895], [4.606, 7.411, 18.235], [-0.214, 5.739, 21.835], [3.584, 5.664, 18.773], [5.793, 2.155, 18.111], [6.098, 8.869, 18.355], [-0.215, 2.239, 21.837], [5.845, 9.554, 13.762], [7.06, 4.068, 19.532], [4.025, 3.502, 20.002], [0.117, 7.489, 23.647], [1.262, 9.238, 23.221], [9.173, 3.989, 22.123], [8.843, 7.133, 17.387], [7.807, 7.491, 23.597], [7.807, 0.49, 23.595], [8.733, 2.254, 18.072], [7.828, 9.29, 19.419], [3.925, 0.492, 22.119], [2.254, 9.233, 19.551], [5.036, 9.242, 21.831], [8.962, 0.553, 19.974], [7.758, 5.743, 21.637], [9.803, 7.795, 15.006], [3.551, 4.274, 13.298], [6.44, 0.345, 19.755], [4.647, 2.575, 12.03], [1.822, 7.905, 15.759], [1.057, 9.614, 13.832], [7.838, 6.614, 15.57], [3.059, 1.992, 15.088], [7.293, 2.941, 12.627], [5.676, 1.144, 14.002], [2.138, 3.325, 16.446], [4.955, 0.191, 16.268], [6.836, 8.389, 14.975], [3.807, 9.559, 13.912], [4.615, 3.706, 10.386], [2.641, 10.234, 15.679], [4.067, 6.888, 16.383], [2.684, 8.594, 12.266], [1.18, 7.294, 12.923], [1.592, 3.61, 18.697], [8.8, 3.175, 16.23], [8.292, 4.92, 14.16], [0.027, 8.212, 16.979]]}, "run_times": ["melt and quench of 2 cells with the learned potential PET-MAD, 64 runs (166 atoms): 2,159 to 4,455 s each on 4 vCPUs (AMD EPYC, Intel Xeon).", "r²SCAN relaxation, 127 runs (166 atoms): 387 to 5,953 s each on 16 vCPUs (AMD EPYC, Intel Xeon).", "HSE06 single point, 4 runs (166 atoms): 468 to 1,099 s each on 16 vCPUs (AMD EPYC, Intel Xeon)."]}